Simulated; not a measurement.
{"formula": "PtSiSb", "space_group": "P2_1/c", "property": "lattice thermal conductivity", "of": {"temperature_K": 600}, "method": {"name": "the phonons' Boltzmann equation with three-phonon, four-phonon and isotope scattering, and wave-like tunnelling between branches, on forces from r²SCAN", "program": "The DFT code, phono3py 4.13 and FourPhonon 1.3, with our own scripts for the force constants", "known_error": "In our test of r²SCAN near 300 K on 44 crystals that are bonded in three dimensions, it lay typically 13% above single crystals' measured values and 50% above polycrystals', and one in ten was off by a factor of 2."}, "notes": ["The crystal is taken as perfectly ordered, and any mixing of its elements on one kind of site, as in a solid solution, would usually lower the conductivity, and greatly if their masses differ widely.", "The conductivity is a mean over directions, for the perfect lattice as it is at 0 K, whether or not that survives to this temperature.", "The force constants were fitted to the forces in 118 randomly displaced supercells, without the long-range forces of Born charges, for which the crystal's gap in r²SCAN is too narrow.", "The strongest bonds set the cubic forces' share, which says little of a loosely held atom.", "The carriers' medians are weighted by the heat that each mode carries, and that of the free path needn't be the product of the other two. These medians follow whichever modes still carry the heat, so more scattering can raise them.", "Branches are counted from the lowest at each wavevector.", "The phonons' mesh has 729 wavevectors, and a listed mode's share of the heat is that of all its equivalent wavevectors together. The modes nearest Γ also stand for the longer waves that the mesh misses, so their shares, and those of the lowest frequencies, depend on the mesh.", "Tunnelling between branches is in the conductivity, and is left out of the shares of the heat and of the medians.", "The grains' walls are taken to scatter every phonon. The values by axis within one grain include tunnelling.", "Wavevectors q are in the reciprocal axes of the conventional cell.", "The values leave out spin–orbit coupling."], "caution": "The crystal's structure or ground state is in some doubt; see the notes after the results.", "structure": {"cell": {"a": 6.414, "b": 6.357, "c": 6.422, "beta": 115.39}, "sites": [["Pt", "4e", 0.212, 0.0159, 0.211], ["Si", "4e", 0.151, 0.1398, 0.8311], ["Sb", "4e", 0.3385, 0.6217, 0.1473]], "relaxed_in": "r²SCAN", "starting_structure": "a calculated one from the Alexandria database"}, "values": {"conductivity_W_per_m_K": 9.9, "conductivity_by_axis_W_per_m_K": {"a": 9.1, "b": 12, "c": 10}, "principal_conductivities_W_per_m_K": [7.6, 10, 12], "isotopically_pure_conductivity_W_per_m_K": 10, "conductivity_in_100_nm_grains_W_per_m_K": 5.7, "conductivity_by_axis_within_one_100_nm_grain_W_per_m_K": {"a": 5.2, "b": 6.8, "c": 5.6}, "frequency_below_which_heat_is_carried_in_100_nm_grains_cm-1": {"50%": 70, "90%": 116}, "percent_of_heat_by_the_lowest_three_branches_in_100_nm_grains": 69, "lattice_thermal_diffusivity_mm2_per_s": 4.8, "isochoric_heat_capacity_MJ_per_m3_K": 2.05, "heat_carriers": {"median_free_path_nm": 65, "median_speed_km_per_s": 2.4, "median_lifetime_ps": 26, "percent_of_heat_capacity_that_carries_half_the_heat": 1.7}, "frequency_below_which_heat_is_carried_cm-1": {"50%": 61, "90%": 103}, "percent_of_heat_by_frequency_cm-1": {"0 to 20": 6, "20 to 40": 18, "40 to 60": 25, "60 to 80": 27, "80 to 100": 12, "100 to 120": 6, "120 to 140": 2, "over 140": 3}, "percent_of_heat_by_branch": {"1": 32, "2": 25, "3": 23, "4": 4, "5": 3, "6": 2, "7 to 36": 10}, "modes_that_carry_the_most_heat": [{"branch": 3, "at": "q = (1/9, 0, −1/9)", "equivalent_wavevectors": 2, "frequency_cm-1": 33, "speed_km_per_s": 4.6, "lifetime_ps": 94, "percent_of_heat": 1.9}, {"branch": 3, "at": "q = (0, 1/9, 1/9)", "equivalent_wavevectors": 4, "frequency_cm-1": 42, "speed_km_per_s": 4.8, "lifetime_ps": 48, "percent_of_heat": 1.7}, {"branch": 1, "at": "q = (0, 1/9, 0)", "equivalent_wavevectors": 2, "frequency_cm-1": 14, "speed_km_per_s": 2.4, "lifetime_ps": 350, "percent_of_heat": 1.7}, {"branch": 3, "at": "q = (0, 1/9, 0)", "equivalent_wavevectors": 2, "frequency_cm-1": 32, "speed_km_per_s": 5.3, "lifetime_ps": 57, "percent_of_heat": 1.4}, {"branch": 3, "at": "q = (1/9, 1/9, 0)", "equivalent_wavevectors": 4, "frequency_cm-1": 42, "speed_km_per_s": 4.7, "lifetime_ps": 39, "percent_of_heat": 1.3}, {"branch": 2, "at": "q = (1/9, 1/9, −1/9)", "equivalent_wavevectors": 4, "frequency_cm-1": 27, "speed_km_per_s": 3.0, "lifetime_ps": 91, "percent_of_heat": 1.2}, {"branch": 3, "at": "q = (1/9, 1/9, −1/9)", "equivalent_wavevectors": 4, "frequency_cm-1": 47, "speed_km_per_s": 5.0, "lifetime_ps": 31, "percent_of_heat": 1.2}, {"branch": 1, "at": "q = (0, 1/9, 1/9)", "equivalent_wavevectors": 4, "frequency_cm-1": 23, "speed_km_per_s": 3.0, "lifetime_ps": 86, "percent_of_heat": 1.2}], "heat_capacity_weighted_anharmonic_linewidth_percent_of_frequency": 1.2, "cubic_forces_at_classical_thermal_displacements_percent_of_harmonic": 20, "four_phonon_percent_of_heat_carrying_phonons_scattering": 7, "tunnelling_percent_of_conductivity": 1}, "ground_state": {"method": "r²SCAN", "program": "dft", "energy_above_hull_meV_per_atom": 9, "magnetic_order": "none"}, "notes_on_the_results": {"notes": ["The direction of the lowest principal value lies 20° from the normal to b and c.", "The conductivity would be 8% higher without four-phonon scattering, and unchanged in the relaxation-time approximation.", "Our own correction for the longest sound waves, which phono3py's mesh samples poorly, gives 10% of the conductivity.", "By the fitted force constants, the lowest optical mode at Γ is 73 cm⁻¹, moving the atoms mostly along c, with 47% of its kinetic energy on Pt and 46% on Sb; and the lowest mode of the waves that double the cell, at q = (1/2, 0, 0), is 46 cm⁻¹, moving the atoms mostly along c, with 58% of its kinetic energy on Pt and 34% on Sb. A mode can be low because its atoms are heavy, so these shares needn't show which atom is held most loosely.", "A separate calculation of its harmonic spectrum, by frozen waves, found no imaginary mode at its own wavevectors.", "The remaining notes are on the crystal's structure and ground state.", "The crystal lies 9 meV per atom above another structure of this formula, a measured one (COD 1536208) in space group Pbca.", "Without spin–orbit coupling, a narrow gap in r²SCAN of a compound of Sb, Te, Hg or Tl can be too wide as well as too narrow."]}, "run_times": {"this_property": ["Drawing of randomly displaced supercells: 2 s on 4 vCPUs (Intel Xeon).", "r²SCAN single point, 122 runs: from 14 s (36 atoms, 3×3×3 k-mesh) to 2.6 min (60 atoms, 72 k-points) on 16 vCPUs, summing to 76 min.", "phono3py and FourPhonon, phonon Boltzmann transport with three-phonon scattering and randomly sampled four-phonon processes, after a fit of force constants to given forces (12 atoms, 729 three-phonon q-points): 5.4 min on 16 vCPUs (AMD EPYC).", "Together these used 22 vCPU-hours."]}}